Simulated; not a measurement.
{"title": "HI turning OH into H₂O, on GaAs(110), with one OH on each top Ga and one H on each top As", "sort": "an anion's removal by an acid", "process": "chemical etching, by neutral molecules or atoms in a vacuum, with no ions, light or solvent", "equation": "*Ga + *OH + HI(g) → *Ga–I + H₂O(g)", "notation": "A star marks an atom that is bound to the rest of the solid, a dot a dangling bond, and (g) one molecule or atom in the gas.", "surface": "GaAs(110), with one OH on each top Ga and one H on each top As.", "molecules": ["HI, hydrogen iodide"], "series": [{"series": "A molecule parts over two of the surface's atoms (the proton's relay: none; the surface: GaAs(110), with one OH on each top Ga and one H on each top As; the atoms to which its halves are drawn: Ga and OH)", "what_changes": "the etchant", "here": "HI"}, {"series": "A molecule parts over two of the surface's atoms (the etchant: HI; the proton's relay: none; the atoms to which its halves are drawn: a cation and OH)", "what_changes": "the surface and its site", "here": "GaAs(110), with one OH on each top Ga and one H on each top As; Ga and OH"}], "method": {"slab": "The slab was cut from the bulk crystal, with 5 atomic layers and the same ending on its back. That and the lowest 2 atomic layers are held. The best arrangements from annealing with the learned potential PET-MAD-S were at most 0.01 eV lower in DFT. For this record DFT relaxed all but the 42 held atoms of the slab's 96 (Ga₃₀As₃₀H₂₄O₁₂), in a periodic cell of 11.98 by 11.30 Å at 90° (1.35 nm²) that is 27.5 Å high.", "dft": "Plane-wave PAW DFT, with a cutoff of 540 eV (around which the plane waves fade out), a 2×2 mesh of k-points shifted from Γ by 0.5 and 0.5 of a step, Gaussian smearing of 0.01 eV and a dipole correction. Each gas is one molecule in a box, at the same cutoff. Structures were converged on r²SCAN+rVV10's own forces, to 0.03 eV/Å unless a doubt says otherwise, by our optimiser, in which a learned potential only chooses the next point. Each energy is then a single point with a search for lower electronic states, magnetic ones included. The values in HSE06-D3(BJ), rev-vdW-DF2, RPBE and ωB97M-V are such single points on r²SCAN+rVV10's structures, and not those methods' own minima or saddles. RPBE has no dispersion term, so can put a state that dispersion binds, as it does a large adsorbed molecule, far too high.", "search": "Paths were searched with the potential PET-MAD (PET-MAD-S 1.6, learned from r²SCAN without spin), with D3(BJ) added. From 1 choice of reacting atoms it relaxed 159 poses with the bonds half made, tried to climb from 9 of them to saddles, and drove the bonds from 16 other starts, and found 24 paths, repeats included. 3 of the lowest paths were then tried in DFT. The record gives one that runs downhill from the gas if there is one, and otherwise the lowest, preferring those without side reactions. Each saddle has a negative curvature in DFT, and was followed down on both sides. A lower path, or another reaction altogether, may exist. Any barrier between the gas and the path's start wasn't searched for in DFT. Beside those counts, a second search from 27 new starts, with another learned potential, offered DFT one further path. The path that is given came from it. The lowest product was also sought by a second search, from new starts.", "zero_point_terms": "They are harmonic, from the vibrations of 10 atoms at and around the reacting bonds, with all the others held.", "warnings": "The optimiser's points go through the program's interface for dynamics, which can warn of a trajectory's energy whenever the search jumps to an unrelated structure. A real change of electronic state at a given structure shows against its single point, and is then listed as a doubt."}, "known_errors": ["This sort of step hasn't been checked against measurements. Where 17 saddles from the same search were set against experiments, mostly for small molecules on silicon and metals, r²SCAN+rVV10's energy from the gas was off by 0.38 eV on average (70% of their mean size), and too low in 16.", "In a random 44 steps with a whole barrier, a harder search from another seed moved that by a mean 0.04 eV (3%), and lowered no highest saddle by over 0.05 eV, but in two it found only a barrier 0.3 or 0.5 eV (5 or 48%) higher. Of eight with a partial or stray path, it lowered one by 1.05 eV (75% of those barriers' mean). Of 11 with no barrier, it gave a saddle in one. ", "Energies are electronic ones, extrapolated to no smearing, with no zero-point, thermal or entropy terms and no spin–orbit coupling. They hold for this slab and coverage, and the slab's size wasn't varied for this case."], "doubts": ["Some of these results are doubtful; see the notes after them."], "reacting_bonds": {"mechanism_searched": "The molecule's I goes to Ga. Its H goes to OH, which leaves as H₂O.", "site_and_mechanism": "over two bonded atoms", "bonds_to_form": ["Ga49–I97", "O61–H98"], "bonds_to_break": ["I97–H98"], "bonds_free_to_break_or_stay": ["O61–Ga49"]}, "outcome": "One saddle was found on the path. The step's largest rise is from the path's end to the products apart.", "values": [{"quantity": "barrier, for a later part of the step", "definition": "The energy of the saddle less that of the path's start.", "eV": {"r²SCAN+rVV10": 0.09, "HSE06-D3(BJ)": 0.08, "rev-vdW-DF2": 0.1, "RPBE": 0.22, "ωB97M-V": 0.03}, "agreement": "The slab's 4 methods with dispersion span 0.07 eV.", "zero_point_term_to_add_eV": {"r²SCAN+rVV10": 0.01}}, {"quantity": "saddle's energy from the gas, for a later part of the step", "definition": "The energy of the saddle less that of the reactants apart. It's negative where the saddle lies below the gas's level.", "eV": {"r²SCAN+rVV10": -1.02, "HSE06-D3(BJ)": -1.14, "rev-vdW-DF2": -0.92, "RPBE": -0.21, "ωB97M-V": -0.91}, "agreement": "The slab's 4 methods with dispersion agree on the sign, and span 0.23 eV, or 23% of r²SCAN+rVV10's value. RPBE, without dispersion, has the same sign as r²SCAN+rVV10.", "zero_point_term_to_add_eV": {"r²SCAN+rVV10": 0.17}}, {"quantity": "reverse barrier, for a part of the step", "definition": "The energy of the saddle less that of the path's end.", "eV": {"r²SCAN+rVV10": 0.56, "HSE06-D3(BJ)": 0.65, "rev-vdW-DF2": 0.54, "RPBE": 0.74, "ωB97M-V": 0.68}, "agreement": "The slab's 4 methods with dispersion span 0.14 eV, or 25% of r²SCAN+rVV10's value.", "zero_point_term_to_add_eV": {"r²SCAN+rVV10": 0.0}}, {"quantity": "largest rise", "definition": "Each method's own largest rise from one state to a later one, between the reactants and the products, among the states that it calculated. In r²SCAN+rVV10 it's from the path's end to the products apart.", "eV": {"r²SCAN+rVV10": 0.55, "HSE06-D3(BJ)": 0.51, "rev-vdW-DF2": 0.48, "RPBE": 0.22, "ωB97M-V": 0.52}, "agreement": "The slab's 4 methods with dispersion span 0.07 eV, or 13% of r²SCAN+rVV10's value.", "zero_point_term_to_add_eV": {"r²SCAN+rVV10": -0.08}}, {"quantity": "reaction energy", "definition": "The energy of the products apart less that of the reactants apart. It's negative where the step releases energy. The surface after was relaxed from this path's end, and may not be in its lowest form.", "eV": {"r²SCAN+rVV10": -1.03, "HSE06-D3(BJ)": -1.28, "rev-vdW-DF2": -0.98, "RPBE": -0.78, "ωB97M-V": -1.08}, "agreement": "The slab's 4 methods with dispersion agree on the sign, and span 0.30 eV, or 29% of r²SCAN+rVV10's value. RPBE, without dispersion, has the same sign as r²SCAN+rVV10.", "zero_point_term_to_add_eV": {"r²SCAN+rVV10": 0.1}}, {"quantity": "reaction energy before anything leaves", "definition": "The energy of the path's end less that of the reactants apart.", "eV": {"r²SCAN+rVV10": -1.58, "HSE06-D3(BJ)": -1.79, "rev-vdW-DF2": -1.47, "RPBE": -0.95, "ωB97M-V": -1.59}, "agreement": "The slab's 4 methods with dispersion agree on the sign, and span 0.32 eV, or 20% of r²SCAN+rVV10's value. RPBE, without dispersion, has the same sign as r²SCAN+rVV10.", "zero_point_term_to_add_eV": {"r²SCAN+rVV10": 0.18}}, {"quantity": "desorption energy of what leaves", "definition": "The energy of the products apart less that of the path's end. It includes the surface's relaxation afterwards, and no barrier to it was searched for.", "eV": {"r²SCAN+rVV10": 0.55, "HSE06-D3(BJ)": 0.51, "rev-vdW-DF2": 0.48, "RPBE": 0.16, "ωB97M-V": 0.52}, "agreement": "The slab's 4 methods with dispersion agree on the sign, and span 0.07 eV, or 13% of r²SCAN+rVV10's value. RPBE, without dispersion, has the same sign as r²SCAN+rVV10.", "zero_point_term_to_add_eV": {"r²SCAN+rVV10": -0.08}}], "rate_constants": {"about": "log₁₀ of rates in s⁻¹ over one saddle at one site, by harmonic transition-state theory. Each takes its method's energies, and r²SCAN+rVV10's quantum vibrations of the atoms that the zero-point terms cover, with those under 50 cm⁻¹ raised to that. The spread is that of the methods with dispersion. It isn't the whole error, since tunnelling, other paths, anharmonic motion and the other atoms' entropy are left out. None is given where a barrier is too low for the theory, or from a molecule that the method binds by under 3kT. They haven't been checked against measurements, and aren't rates of growth or etching.", "tables": [{"of": "From the path's start over the saddle. The molecule can desorb instead, so this doesn't rank gases by how readily they react. That saddle is only a later part's, and an earlier one may lie higher. Another stretch of the step rises by more than this barrier, so the whole step can be slower.", "rates": [{"celsius": 25, "log10_per_second": {"r²SCAN+rVV10": 10.4, "HSE06-D3(BJ)": 10.6, "rev-vdW-DF2": 10.3, "RPBE": 8.2, "ωB97M-V": 11.4}, "spread_in_decades": 1.1}, {"celsius": 250, "log10_per_second": {"r²SCAN+rVV10": 11.2, "HSE06-D3(BJ)": 11.2, "rev-vdW-DF2": 11.1, "RPBE": 9.9, "ωB97M-V": 11.7}, "spread_in_decades": 0.6}, {"celsius": 600, "log10_per_second": {"r²SCAN+rVV10": 11.6, "HSE06-D3(BJ)": 11.6, "rev-vdW-DF2": 11.5, "RPBE": 10.8, "ωB97M-V": 11.9}, "spread_in_decades": 0.4}]}, {"of": "Backwards from the path's end over the saddle. The molecule can desorb instead, so this doesn't rank gases by how readily they react. That saddle is only a later part's, and an earlier one may lie higher.", "rates": [{"celsius": 25, "log10_per_second": {"r²SCAN+rVV10": 2.0, "HSE06-D3(BJ)": 0.5, "rev-vdW-DF2": 2.3, "RPBE": -0.9, "ωB97M-V": -0.1}, "spread_in_decades": 2.4}, {"celsius": 250, "log10_per_second": {"r²SCAN+rVV10": 5.8, "HSE06-D3(BJ)": 4.9, "rev-vdW-DF2": 6.0, "RPBE": null, "ωB97M-V": 4.6}, "spread_in_decades": 1.4}, {"celsius": 600, "log10_per_second": {"r²SCAN+rVV10": 7.7, "HSE06-D3(BJ)": 7.2, "rev-vdW-DF2": 7.8, "RPBE": null, "ωB97M-V": 7.0}, "spread_in_decades": 0.8}]}]}, "notes": ["A separate search over sites and conformers found no product of this equation alone that lies more than 0.05 eV below this path's."], "states": {"about": "All of these are r²SCAN+rVV10's, unless a key names another method. An atom's number is its place in the cell, and a bonded neighbour is any atom within about 1.3 times the sum of the covalent radii, which at a saddle can be a mere contact. Energies count from the surface before the step, with any arriving gas far away. An imaginary wavenumber is from DFT's curvature along a direction that the optimiser's model gave, so its size is a lower limit. Stiff vibrations are the harmonic ones above 1300 cm⁻¹, of the atoms around the reacting bonds alone. A slab's gap and edges are those of the whole thin slab at its k-points, surface states and underside included, so they aren't the material's own. Those points omit Γ, so they can overstate even the slab's gap, and serve only to compare states. Where a molecule has no bound empty level, its LUMO is a state of its box. The dipole is the whole cell's, and is positive where its positive end is on top.", "in_order": [{"state": "the surface before the step", "is": "a minimum", "lengths_Å": {"O61–Ga49": 1.81}, "stiff_vibrations_per_cm": [2223, 2225, 3815], "bonded_neighbours_Å": {"Ga49": "O61 1.81, As59 2.44, As55 2.44, As43 2.45", "O61": "H62 0.96, Ga49 1.81"}, "bader_charges_e": {"Ga49": 1.15, "O61": -1.22}, "gap_eV": {"r²SCAN+rVV10": 2.64, "HSE06-D3(BJ)": 3.11}, "band_edges_from_the_vacuum_eV": {"r²SCAN+rVV10": {"highest_filled": -5.56, "lowest_empty": -2.92}, "HSE06-D3(BJ)": {"highest_filled": -5.82, "lowest_empty": -2.71}}, "dipole_e_Å": 0.0}, {"state": "the arriving gas", "is": "a molecule of HI", "lengths_Å": {"I97–H98": 1.61}, "stiff_vibrations_per_cm": [2322], "bonded_neighbours_Å": {"I97": "H98 1.61", "H98": "I97 1.61"}, "bader_charges_e": {"I97": 0.06, "H98": -0.06}, "homo_lumo_gap_eV": {"r²SCAN+rVV10": 5.62, "HSE06-D3(BJ)": 6.19}}, {"state": "the path's start", "is": "a minimum", "energy_eV": -1.1, "lengths_Å": {"Ga49–I97": 4.38, "O61–H98": 1.01, "I97–H98": 2.23, "O61–Ga49": 1.93}, "stiff_vibrations_per_cm": [1550, 2231, 2238, 2790, 2984], "bonded_neighbours_Å": {"Ga49": "O61 1.93, As55 2.41, As43 2.43, As59 2.43", "O61": "H62 1.00, H98 1.01, Ga49 1.93", "I97": "none", "H98": "O61 1.01"}, "bader_charges_e": {"Ga49": 1.05, "O61": -1.3, "I97": -0.64, "H98": 0.6, "sum over the atoms from the gas": -0.04}, "gap_eV": {"r²SCAN+rVV10": 2.44, "HSE06-D3(BJ)": 2.97}, "dipole_e_Å": -0.45}, {"state": "the saddle", "is": "a saddle", "energy_eV": -1.02, "lengths_Å": {"Ga49–I97": 3.31, "O61–H98": 0.99, "I97–H98": 2.35, "O61–Ga49": 2.01}, "angles_deg": {"H98–I97–Ga49": 48, "O61–Ga49–I97": 67, "I97–H98–O61": 137, "Ga49–O61–H98": 107}, "imaginary_wavenumber_per_cm": 42, "stiff_vibrations_per_cm": [1599, 2233, 2236, 2582, 3314], "bonded_neighbours_Å": {"Ga49": "O61 2.01, As55 2.45, As43 2.47, As59 2.47", "O61": "H98 0.99, H62 1.03, Ga49 2.01", "I97": "none", "H98": "O61 0.99"}, "bader_charges_e": {"Ga49": 1.07, "O61": -1.28, "I97": -0.64, "H98": 0.6}, "gap_eV": {"r²SCAN+rVV10": 2.42, "HSE06-D3(BJ)": 2.89}, "dipole_e_Å": -0.27}, {"state": "the path's end", "is": "a minimum", "energy_eV": -1.58, "lengths_Å": {"Ga49–I97": 2.56, "O61–H98": 0.96, "I97–H98": 4.46, "O61–Ga49": 5.95}, "stiff_vibrations_per_cm": [1664, 2226, 2235, 3423, 3859], "bonded_neighbours_Å": {"Ga49": "As59 2.43, As55 2.44, As43 2.45, I97 2.56", "O61": "H98 0.96, H62 0.98", "I97": "Ga49 2.56", "H98": "O61 0.96"}, "bader_charges_e": {"Ga49": 0.85, "O61": -1.21, "I97": -0.47, "H98": 0.57}, "gap_eV": {"r²SCAN+rVV10": 2.62, "HSE06-D3(BJ)": 3.09}, "dipole_e_Å": -0.01}, {"state": "the surface after the step", "is": "a minimum", "lengths_Å": {"Ga49–I97": 2.56}, "stiff_vibrations_per_cm": [2229, 2230], "bonded_neighbours_Å": {"Ga49": "As59 2.43, As55 2.43, As43 2.45, I97 2.56", "I97": "Ga49 2.56"}, "bader_charges_e": {"Ga49": 0.85, "I97": -0.46}, "gap_eV": {"r²SCAN+rVV10": 2.63, "HSE06-D3(BJ)": 3.1}, "band_edges_from_the_vacuum_eV": {"r²SCAN+rVV10": {"highest_filled": -5.65, "lowest_empty": -3.02}, "HSE06-D3(BJ)": {"highest_filled": -5.92, "lowest_empty": -2.82}}, "dipole_e_Å": -0.08}, {"state": "the leaving gas", "is": "a molecule of H₂O", "lengths_Å": {"O61–H98": 0.96}, "stiff_vibrations_per_cm": [1642, 3810, 3914], "bonded_neighbours_Å": {"O61": "H98 0.96, H62 0.96", "H98": "O61 0.96"}, "bader_charges_e": {"O61": -1.13, "H98": 0.57}, "homo_lumo_gap_eV": {"r²SCAN+rVV10": 7.22, "HSE06-D3(BJ)": 7.97}}]}, "structures": {"about": "Positions in Å of the reacting groups and the atoms that hold them, with the vacuum along +z. The minima and saddles are r²SCAN+rVV10's. The slab is periodic in its plane, so two bonded atoms may be printed a cell apart.", "the path's start": "As43 4.00 9.86 14.00; Ga49 4.11 11.37 15.91; As55 6.02 12.83 15.81; As59 1.99 12.57 16.02; O61 4.74 10.28 17.37; H62 5.72 10.28 17.60; I97 2.39 9.20 19.30; H98 4.12 9.93 18.09", "the saddle": "As43 4.00 9.88 14.07; Ga49 4.09 11.24 16.12; As55 5.98 12.78 15.87; As59 2.00 12.56 16.00; O61 5.17 10.01 17.28; H62 6.16 10.15 17.48; I97 2.44 10.25 18.83; H98 4.64 9.86 18.10", "the path's end": "As43 3.99 9.90 14.01; Ga49 4.00 11.30 16.02; As55 6.05 12.61 15.95; As59 1.99 12.67 15.92; O61 7.93 7.70 18.66; H62 8.02 8.59 18.25; I97 3.88 10.00 18.23; H98 7.57 7.87 19.53"}, "notes_on_the_results": {"doubts": ["At the path's start I97–H98 parted already. No saddle was located for that, and one may lie higher."]}, "run_times": ["search for the step's paths with the learned potential PET-MAD and D3(BJ) (98 atoms): 1,929 s on 16 vCPUs (AMD EPYC).", "starts for a second search with the learned potential PET-MAD and D3(BJ) (98 atoms): 275 s on 8 vCPUs (AMD EPYC).", "searches for saddles and their ends with a learned potential, and not DFT (98 atoms): 30 s on one shared H100.", "single points on a second search's paths with the learned potential PET-MAD and D3(BJ) (98 atoms): 90 s on 4 vCPUs (AMD EPYC).", "r²SCAN+rVV10 relaxation, with the learned potential PET-MAD choosing the steps, 5 runs (95 to 96 atoms): 68 to 387 s each on 16 vCPUs (AMD EPYC, Intel Xeon, Intel Xeon 6975P-C).", "r²SCAN+rVV10 single point, with a search for lower electronic states, 8 runs (95 to 98 atoms): 142 to 527 s each on 16 vCPUs (AMD EPYC, AMD EPYC 9755, Intel Xeon, Intel Xeon 6975P-C, Intel Xeon Platinum 8259CL).", "r²SCAN+rVV10 relaxation of a molecule in the DFT code, with the learned potential PET-MAD choosing the steps, 2 runs (2 to 3 atoms): 12 to 42 s each on 8 vCPUs (AMD EPYC, Intel Xeon).", "r²SCAN+rVV10 single point of a molecule in the DFT code, with a search for lower electronic states, 2 runs (2 to 3 atoms): 15 to 43 s each on 8 vCPUs (AMD EPYC, Intel Xeon).", "r²SCAN+rVV10 search for saddles and their ends in the DFT code, with the learned potential PET-MAD choosing the steps, 3 runs (98 atoms): 346 to 2,991 s each on 16 vCPUs (AMD EPYC, AMD EPYC 9755, Intel Xeon).", "search for the lowest product with the learned potential PET-MAD and D3(BJ) (98 atoms): 104 s on 16 vCPUs (Intel Xeon).", "first guesses at the step's saddles with the learned potential PET-MAD and D3(BJ) (98 atoms): 400 s on 16 vCPUs (AMD EPYC).", "relaxations with a learned potential, and not DFT (95 atoms): 26 s on one shared H100.", "checks of the proposed structures with the learned potential PET-MAD and D3(BJ) (98 atoms): 28 s on 8 vCPUs (AMD EPYC).", "relaxations with the learned potential PET-MAD and D3(BJ) (95 atoms): 23 s on 8 vCPUs (AMD EPYC).", "rev-vdW-DF2 single point of a molecule in the DFT code, with a search for lower electronic states, 2 runs (2 to 3 atoms): 14 to 21 s each on 8 vCPUs (AMD EPYC).", "RPBE single point of a molecule in the DFT code, with a search for lower electronic states, 2 runs (2 to 3 atoms): 9 to 13 s each on 8 vCPUs (AMD EPYC, Intel Xeon).", "HSE06-D3(BJ) single point of a molecule in the DFT code, with a search for lower electronic states, 2 runs (2 to 3 atoms): 14 to 23 s each on 8 vCPUs (AMD EPYC).", "ωB97M-V single point of a molecule in the DFT code, with a search for lower electronic states, 2 runs (2 to 3 atoms): 48 to 59 s each on 8 vCPUs (AMD EPYC).", "rev-vdW-DF2 single point, with a search for lower electronic states (96 atoms): 194 s on 16 vCPUs (Intel Xeon).", "RPBE single point, with a search for lower electronic states (96 atoms): 109 s on 16 vCPUs (AMD EPYC).", "HSE06-D3(BJ) single point, with a search for lower electronic states (96 atoms): 1,462 s on 16 vCPUs (Intel Xeon).", "a run of the DFT code that needed more memory, 2 runs (95 to 96 atoms): 1,015 to 1,967 s each on 16 vCPUs (AMD EPYC, Intel Xeon).", "ωB97M-V single point, with a search for lower electronic states (96 atoms): 3,414 s on 32 vCPUs (Intel Xeon).", "rev-vdW-DF2 single points on 4 structures in the DFT code, with a search for lower electronic states (98 atoms): 865 s on 16 vCPUs (Intel Xeon).", "RPBE single points on 4 structures in the DFT code, with a search for lower electronic states (98 atoms): 731 s on 16 vCPUs (Intel Xeon).", "HSE06-D3(BJ) single points on 4 structures in the DFT code, with a search for lower electronic states (98 atoms): 5,687 s on 16 vCPUs (AMD EPYC).", "ωB97M-V single points on 4 structures in the DFT code, with a search for lower electronic states (98 atoms): 289 s on one H100.", "r²SCAN+rVV10 force constants by finite differences in the DFT code, 5 runs (95 to 98 atoms): 1,752 to 2,938 s each on 16 vCPUs (AMD EPYC 9755, Intel Xeon).", "r²SCAN+rVV10 force constants by finite differences in the DFT code, 2 runs (2 to 3 atoms): 31 to 102 s each on 8 vCPUs (AMD EPYC, Intel Xeon)."]}